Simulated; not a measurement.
{"material": "amorphous SiO₂/largely crystalline HfO₂ with an oxide layer of 50% Hg and 50% Mo", "family": "dipole layers between amorphous silica and largely crystalline hafnia", "design": {"dopant": "Mo", "codopant": "Hg", "share": 50}, "added_cations_1e14_per_cm2": {"Hg": 3.63, "Mo": 3.63}, "method": "Learned potentials made this structure. NEP89 quenched the two films, and PET-MAD relaxed them, and then, with every mass set to 25 u, melted the middle of the stack at 5000 K, held it at 3200 K for 4.5 ps, cooled it to 1400 K in 9 ps and then to 100 K, and relaxed it. r²SCAN at 500 eV (PAW, Γ point, dipole correction) then relaxed it for up to 12 steps, towards 0.12 eV/Å. Atoms tagged 0 stayed where the potentials put them, and those tagged 2 moved as one body. The undoped stacks' and crystalline oxides' values were calculated beforehand in the DFT code, with the same PAW files. A threshold shift is the vacuum step of a blank, which is the same stack with a layer of HfO₂, less this stack's.", "check_against_measurements": "This method missed its check: for six elements, differences between mean shifts were 0.32 V off, where 0.25 was allowed and predicting no change gives 0.44. That supports a large change's direction, and not its size. The other quantities are unchecked. No measured shift was compared for Hg. No measured shift was compared for Mo.", "limits": "There is no silicon channel, gate metal or fixed charge, and the layer was put at the interface by hand. The potentials have no explicit long-range electrostatics. PET-MAD's energies favour large dipoles more than r²SCAN's do, so it probably exaggerates differences between layers. The slab's free faces can set its gap. The melt's height is fixed by an assumed volume for each oxide, which the added thickness mostly repeats.", "note": "This is one small glass. Its step scatters from glass to glass by 0.6 to 1.2 V, depending on the layer, so only the mean of many is a prediction. A state's shares are as the DFT code divides it among the atoms, and another division would give other shares.", "zero_of_the_shifts": "The blank only adds HfO₂ to HfO₂, which should shift nothing, yet its vacuum step lies 0.26 ± 0.05 V from that of the stack with no layer, for an unknown cause. So the zero of these shifts is unsure by about that much, and those from the blank were mostly more negative than the measured ones.", "threshold_shift_of_all_cells_V": {"mean": -0.669, "standard_error": 0.073, "cells": 98, "mean_from_the_stack_with_no_layer": -0.416}, "r2SCAN": {"vacuum_step_hafnia_less_silica_eV": -1.105, "slab_gap_eV": 2.785, "highest_filled_state_shares": {"O": 0.95, "Si": 0.0, "Hf": 0.05, "Hg": 0.0, "Mo": 0.0}, "lowest_empty_state_shares": {"O": 0.39, "Si": 0.02, "Hf": 0.01, "Hg": 0.2, "Mo": 0.39}, "threshold_shift_V": -0.57, "largest_force_left_eV_per_angstrom": 0.085, "dopants": {"Hg": {"effective_coordination_number": 2.08, "oxygen_bond_angstrom": 2.012, "share_of_its_oxygens_on_Si": 0.5, "share_of_its_oxygens_on_Hf": 0.25}, "Mo": {"effective_coordination_number": 3.83, "oxygen_bond_angstrom": 1.763, "share_of_its_oxygens_on_Si": 0.12, "share_of_its_oxygens_on_Hf": 0.5}}, "Si_O_Si_bridges": 45, "oxygens_on_one_Si": 6, "O_O_bonds": 0}, "structure_from_the_learned_potentials": {"cell_angstrom": [10.5, 10.5, 30.0], "elements": "O O O Si O O O Si Si Si O O O O Si O O O O O O O O O O Si Si O O O Si Si O Si O O Si O O O Si Si Si O Si O O Si O O O O O O O O Si O Si O O Si Si O Si O Si Si O Si O O O Hf O O Hf O O Hf O O O Hf O O Hf Hf Hf O O Hf Hf O O O Hf Hf O O O O O O O Hf O Hf Hf Hf O O O O O O O Hf O O Hf O O Hf O Hf O O O Hf Hf O Hf O O O O O O O O Hf Hf O Hg O O O O Mo O Hg O O Hg O O O O Mo O O O Hg Mo Mo O O", "tags": "100111011010110110000010100110101110001000001010011100100010110000110111221221111112122221112211212222122111121212221111221121111111212112222121111111111111111111111111", "positions_angstrom": [[5.542, 8.153, 13.447], [8.244, 7.063, 5.147], [1.873, 1.411, 6.966], [2.869, 3.986, 13.351], [2.119, 5.125, 12.477], [2.149, 6.472, 10.202], [1.326, 9.439, 7.235], [7.167, 6.365, 10.847], [9.806, 2.558, 9.652], [7.905, 9.722, 8.442], [4.368, 3.726, 12.765], [9.821, 8.393, 6.425], [9.097, 9.718, 11.632], [1.898, 2.724, 13.167], [4.308, 3.884, 6.355], [2.561, 0.899, 11.489], [5.536, 3.037, 10.387], [9.495, 9.501, 8.772], [7.973, 9.884, 5.232], [5.726, 4.216, 5.632], [7.394, 2.097, 5.499], [3.8, 10.243, 7.46], [0.21, 0.9, 12.693], [7.485, 3.846, 7.548], [7.469, 5.977, 9.297], [7.238, 3.66, 5.936], [0.405, 1.994, 6.715], [0.609, 2.572, 10.675], [6.28, 5.196, 11.519], [1.698, 5.361, 7.702], [4.974, 7.895, 11.952], [2.68, 9.256, 8.083], [3.362, 4.276, 10.313], [2.602, 9.81, 11.166], [8.722, 1.567, 10.359], [7.784, 0.582, 7.561], [1.443, 4.853, 6.171], [3.001, 4.612, 5.661], [3.017, 4.485, 14.884], [8.394, 4.509, 5.157], [8.338, 4.94, 8.406], [3.43, 1.327, 7.356], [1.965, 6.646, 8.641], [0.536, 7.417, 8.698], [7.98, 0.264, 11.025], [4.382, 4.26, 7.959], [9.231, 4.078, 9.488], [0.031, 8.687, 7.828], [7.431, 8.528, 7.404], [2.371, 9.667, 9.594], [6.871, 0.584, 12.147], [8.524, 6.55, 11.723], [0.649, 3.451, 6.079], [0.347, 5.81, 5.368], [7.182, 9.982, 9.832], [4.195, 2.248, 6.268], [9.213, 5.822, 5.683], [9.158, 5.789, 7.31], [5.766, 3.718, 11.869], [9.852, 1.128, 5.835], [4.099, 6.541, 11.855], [1.311, 1.825, 11.956], [8.248, 0.815, 6.008], [3.086, 7.684, 8.022], [8.273, 8.459, 5.988], [10.147, 2.132, 8.111], [2.989, 5.59, 11.202], [4.302, 3.361, 9.347], [3.798, 1.894, 8.828], [10.452, 9.816, 12.497], [4.007, 9.147, 11.58], [6.217, 7.689, 10.916], [9.193, 1.06, 22.577], [5.269, 9.897, 23.278], [6.885, 3.173, 12.894], [3.995, 2.754, 24.476], [5.468, 6.218, 22.965], [7.192, 6.987, 21.912], [9.512, 7.97, 22.158], [0.898, 6.181, 19.345], [1.83, 6.854, 21.113], [9.329, 4.139, 14.758], [7.599, 0.515, 18.46], [2.889, 7.78, 24.222], [9.956, 5.898, 20.9], [1.101, 4.43, 22.782], [5.362, 2.684, 22.935], [7.823, 1.018, 24.114], [0.431, 6.426, 22.765], [8.059, 3.138, 17.256], [7.176, 7.85, 18.809], [8.977, 0.886, 19.972], [2.649, 4.433, 24.085], [3.45, 9.735, 24.671], [8.983, 3.882, 22.342], [4.708, 6.148, 20.482], [0.03, 2.628, 23.042], [1.025, 2.79, 18.869], [6.068, 8.166, 23.767], [6.917, 6.005, 24.463], [3.855, 4.337, 22.44], [6.383, 4.403, 22.558], [5.068, 0.734, 18.884], [8.783, 9.538, 24.076], [1.194, 8.375, 23.312], [5.99, 6.126, 18.509], [2.62, 2.25, 20.003], [3.868, 0.813, 20.48], [0.915, 9.486, 18.843], [8.044, 7.639, 23.637], [5.096, 9.519, 20.99], [9.191, 2.687, 24.595], [7.936, 9.595, 20.577], [1.518, 2.763, 24.648], [1.619, 6.189, 24.526], [1.173, 0.771, 23.107], [2.43, 10.094, 17.488], [8.912, 4.144, 20.329], [2.752, 3.236, 17.456], [5.592, 2.214, 16.494], [10.28, 9.868, 22.514], [3.922, 7.807, 22.564], [4.975, 9.53, 16.366], [6.361, 9.608, 19.289], [6.206, 0.074, 24.853], [3.99, 4.17, 20.333], [8.972, 1.336, 15.268], [10.267, 4.405, 18.85], [2.204, 7.736, 18.723], [3.479, 7.919, 20.46], [8.485, 7.434, 20.338], [3.015, 7.726, 15.919], [7.955, 4.331, 23.961], [7.76, 2.55, 19.944], [6.486, 0.956, 22.549], [2.241, 4.67, 19.534], [10.133, 7.853, 19.147], [6.716, 2.77, 24.444], [9.347, 6.063, 23.973], [3.872, 0.958, 22.6], [4.074, 6.046, 24.484], [6.354, 2.291, 18.286], [2.748, 1.154, 24.246], [5.03, 2.509, 20.907], [8.889, 5.29, 13.201], [7.669, 5.576, 19.598], [7.737, 9.167, 15.595], [4.712, 8.156, 18.663], [1.294, 9.142, 11.891], [3.617, 8.792, 17.116], [4.057, 5.716, 17.435], [5.961, 7.017, 15.043], [10.369, 2.529, 20.669], [0.408, 2.786, 16.759], [7.094, 10.172, 13.913], [1.303, 5.658, 17.128], [10.485, 10.05, 20.611], [10.197, 9.116, 13.943], [6.53, 6.037, 16.644], [2.763, 4.809, 16.711], [5.463, 4.082, 18.878], [10.389, 9.295, 16.94], [9.472, 6.986, 15.669], [6.205, 2.675, 14.713], [9.476, 8.672, 15.588], [9.314, 2.846, 16.017], [0.046, 0.959, 18.621], [2.541, 9.771, 20.242]]}, "structure_after_r2SCAN": {"cell_angstrom": [10.5, 10.5, 30.0], "elements": "O O O Si O O O Si Si Si O O O O Si O O O O O O O O O O Si Si O O O Si Si O Si O O Si O O O Si Si Si O Si O O Si O O O O O O O O Si O Si O O Si Si O Si O Si Si O Si O O O Hf O O Hf O O Hf O O O Hf O O Hf Hf Hf O O Hf Hf O O O Hf Hf O O O O O O O Hf O Hf Hf Hf O O O O O O O Hf O O Hf O O Hf O Hf O O O Hf Hf O Hf O O O O O O O O Hf Hf O Hg O O O O Mo O Hg O O Hg O O O O Mo O O O Hg Mo Mo O O", "tags": "100111011010110110000010100110101110001000001010011100100010110000110111221221111112122221112211212222122111121212221111221121111111212112222121111111111111111111111111", "positions_angstrom": [[5.473, 7.953, 13.513], [8.244, 7.063, 5.147], [1.873, 1.411, 6.966], [2.899, 3.89, 13.298], [2.173, 5.088, 12.488], [2.112, 6.417, 10.196], [1.326, 9.439, 7.235], [7.242, 6.289, 10.919], [9.793, 2.523, 9.655], [7.905, 9.722, 8.442], [4.378, 3.613, 12.687], [9.821, 8.393, 6.425], [9.182, 9.613, 11.552], [1.875, 2.672, 13.124], [4.308, 3.884, 6.355], [2.607, 0.844, 11.5], [5.571, 3.03, 10.323], [9.495, 9.501, 8.772], [7.973, 9.884, 5.232], [5.726, 4.216, 5.632], [7.394, 2.097, 5.499], [3.8, 10.243, 7.46], [0.258, 0.769, 12.681], [7.485, 3.846, 7.548], [7.509, 5.969, 9.342], [7.238, 3.66, 5.936], [0.405, 1.994, 6.715], [0.603, 2.491, 10.669], [6.303, 5.136, 11.546], [1.698, 5.361, 7.702], [5.015, 7.81, 11.969], [2.68, 9.256, 8.083], [3.338, 4.218, 10.296], [2.684, 9.757, 11.17], [8.723, 1.52, 10.372], [7.784, 0.582, 7.561], [1.443, 4.853, 6.171], [3.001, 4.612, 5.661], [3.112, 4.282, 14.842], [8.394, 4.509, 5.157], [8.338, 4.94, 8.406], [3.43, 1.327, 7.356], [1.965, 6.646, 8.641], [0.536, 7.417, 8.698], [8.034, 0.184, 11.043], [4.382, 4.26, 7.959], [9.22, 4.046, 9.488], [0.031, 8.687, 7.828], [7.431, 8.528, 7.404], [2.415, 9.655, 9.599], [6.994, 0.444, 12.241], [8.584, 6.367, 11.826], [0.649, 3.451, 6.079], [0.347, 5.81, 5.368], [7.19, 9.954, 9.842], [4.195, 2.248, 6.268], [9.213, 5.822, 5.683], [9.158, 5.789, 7.31], [5.786, 3.648, 11.83], [9.852, 1.128, 5.835], [4.141, 6.482, 11.731], [1.319, 1.734, 11.936], [8.248, 0.815, 6.008], [3.086, 7.684, 8.022], [8.273, 8.459, 5.988], [10.147, 2.132, 8.111], [2.986, 5.541, 11.173], [4.309, 3.349, 9.332], [3.798, 1.894, 8.828], [10.52, 9.684, 12.448], [4.095, 9.099, 11.581], [6.34, 7.646, 11.031], [9.224, 0.528, 22.446], [5.301, 9.365, 23.146], [6.894, 3.05, 12.828], [4.027, 2.222, 24.344], [5.5, 5.685, 22.834], [7.222, 6.451, 21.779], [9.542, 7.442, 22.025], [0.922, 5.649, 19.232], [1.866, 6.316, 20.988], [9.35, 3.52, 14.531], [7.637, -0.025, 18.315], [2.92, 7.248, 24.09], [9.982, 5.36, 20.78], [1.132, 3.898, 22.651], [5.394, 2.152, 22.804], [7.854, 0.485, 23.982], [0.463, 5.894, 22.634], [8.111, 2.604, 17.077], [7.205, 7.314, 18.682], [9.014, 0.356, 19.826], [2.68, 3.901, 23.953], [3.481, 9.203, 24.539], [9.009, 3.334, 22.209], [4.75, 5.612, 20.333], [0.062, 2.096, 22.911], [1.059, 2.261, 18.713], [6.1, 7.634, 23.635], [6.949, 5.473, 24.331], [3.886, 3.805, 22.308], [6.415, 3.871, 22.427], [5.11, 0.208, 18.751], [8.814, 9.006, 23.944], [1.226, 7.843, 23.181], [6.024, 5.594, 18.392], [2.679, 1.718, 19.806], [3.906, 0.284, 20.349], [0.946, 8.95, 18.731], [8.075, 7.107, 23.505], [5.131, 9.004, 20.867], [9.223, 2.155, 24.463], [7.971, 9.072, 20.446], [1.549, 2.231, 24.516], [1.651, 5.657, 24.395], [1.204, 0.239, 22.975], [2.447, 9.57, 17.362], [8.946, 3.612, 20.198], [2.756, 2.786, 17.246], [5.688, 1.668, 16.317], [10.312, 9.335, 22.382], [3.954, 7.275, 22.432], [5.001, 8.964, 16.303], [6.397, 9.076, 19.159], [6.238, -0.458, 24.721], [4.032, 3.635, 20.19], [9.016, 0.722, 15.178], [10.301, 3.87, 18.724], [2.242, 7.219, 18.603], [3.517, 7.392, 20.345], [8.514, 6.899, 20.215], [3.008, 7.192, 15.814], [7.986, 3.799, 23.829], [7.8, 2.025, 19.765], [6.517, 0.424, 22.417], [2.28, 4.138, 19.375], [10.17, 7.32, 19.042], [6.748, 2.238, 24.312], [9.379, 5.531, 23.841], [3.904, 0.426, 22.468], [4.105, 5.513, 24.353], [6.393, 1.739, 18.137], [2.78, 0.622, 24.114], [5.063, 1.979, 20.771], [8.936, 4.911, 13.148], [7.712, 5.042, 19.465], [7.782, 8.586, 15.47], [4.74, 7.658, 18.573], [1.391, 9.048, 11.868], [3.614, 8.244, 17.029], [4.064, 5.289, 17.455], [5.933, 6.658, 14.995], [10.41, 1.994, 20.52], [0.421, 2.257, 16.617], [7.148, 9.806, 13.9], [1.267, 5.214, 17.044], [10.518, 9.523, 20.481], [10.26, 8.899, 13.842], [6.514, 5.524, 16.5], [2.771, 4.427, 16.665], [5.502, 3.536, 18.718], [10.42, 8.708, 16.818], [9.638, 6.521, 15.261], [6.239, 2.345, 14.585], [9.546, 8.209, 15.396], [9.347, 2.282, 15.841], [0.077, 0.418, 18.474], [2.58, 9.242, 20.119]]}, "run_times": ["melt and quench of 2 cells with the learned potential PET-MAD, 64 runs (168 atoms): 3,523 to 6,731 s each on 4 vCPUs (AMD EPYC, Intel Xeon).", "r²SCAN relaxation, 121 runs (168 atoms): 166 to 1,417 s each on 16 vCPUs (AMD EPYC, Intel Xeon).", "HSE06 single point, 3 runs (168 atoms): 482 to 1,076 s each on 16 vCPUs (AMD EPYC, Intel Xeon)."]}